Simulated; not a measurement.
{"formula": "TiMn3Rh4", "space_group": "P4/mmm", "property": "orbital make-up of the electronic states", "method": {"name": "r²SCAN, with Löwdin's projections of the states", "program": "our DFT code", "known_error": "In our tests on 61 crystals, our DFT code and VASP agreed within 0.05 eV on a centre and 1 point on a share nine times in ten, but another choice of orbitals often changes a share by 10 to 60% of itself, and typically moves a centre by 0.1 eV, or by 0.3 for an early metal's d and 0.7 for a metal's p."}, "notes": ["Our DFT code projects the states on free atoms' orbitals, made orthogonal by Löwdin's method, and our own script averages over energy, so counts and shares are approximate.", "A shell's centre is the mean energy of the middle 80% of its filled states, over all its element's atoms, and its marks are the means around their 10% and 90% points. Its count includes its share of the bonds, so a formally empty shell has one too.", "Energies are from the Fermi level, and states are counted down to −12 eV, or −17 for Ti 3d. A shell may have gaps between its marks, so its centre is a mean and needn't be a level. Weight in a distant band can pull a mark far out, and the centre too.", "Densities of states are of both spins, and are converged to about 5%, except beside narrow peaks and in dips. Those at the Fermi level are averaged over about 0.1 eV, so beside a steep edge they take in its tail.", "The rest of the states lies in shells that aren't named, such as most elements' outer s, or in no orbital, as between the atoms. Most metals' empty p shells aren't projected on, so their neighbours' counts and shares take in part of that weight.", "The remaining notes are on the crystal's structure and ground state.", "r²SCAN can give a metal moments that are too large, or that the real one lacks, and can choose the wrong order.", "r²SCAN's large moments on Mn made several metals' volumes over 5% too large in our tests."], "structure": {"cell": {"a": 3.075, "c": 12.02}, "sites": [["Ti", "1a", 0, 0, 0], ["Mn", "1b", 0, 0, 0.5], ["Mn", "2g", 0, 0, 0.2548], ["Rh", "2h", 0.5, 0.5, 0.1207], ["Rh", "2h", 0.5, 0.5, 0.3756]], "relaxed_in": "r²SCAN", "starting_structure": "a calculated one from the Alexandria database"}, "values": {"filled_shells": {"Ti 3d": {"electrons_per_atom": 2.7, "centre_eV": -2.82, "lower_mark_eV": -4.7, "upper_mark_eV": -0.6}, "Mn 3d": {"electrons_per_atom": 5.5, "centre_eV": -2.61, "lower_mark_eV": -4.5, "upper_mark_eV": -0.9}, "Rh 4d": {"electrons_per_atom": 8.4, "centre_eV": -2.73, "lower_mark_eV": -4.6, "upper_mark_eV": -0.9}}, "states_at_the_fermi_level_per_eV_per_atom": 0.51, "mean_states_per_eV_per_atom_in_ranges_from_the_fermi_level": {"−1.5 to 0 eV": 1.09, "−0.3 to 0 eV": 0.78, "0 to 0.3 eV": 0.36, "0 to 1.5 eV": 0.57}, "shares_at_the_fermi_level_percent": {"Rh 4d": 48, "Mn 3d": 26, "Ti 3d": 9, "the rest": 17}, "states_at_the_fermi_level_per_eV_per_atom_of_its_element": {"Ti 3d": 0.36, "Mn 3d": 0.36, "Rh 4d": 0.5}}, "ground_state": {"method": "r²SCAN", "program": "our DFT code", "energy_above_hull_meV_per_atom": 27, "magnetic_order": "antiferromagnetic"}, "notes_on_the_results": {"notes": ["Within 1.5 eV of the Fermi level the density of states, per eV and atom and averaged over about 0.1 eV, is highest (2.05) at the lower end of that range. Within 1.5 eV of the Fermi level it is lowest (0.24) at +0.45 eV."]}, "run_times": {"this_property": ["Our DFT code, r²SCAN single point with density of states (16 atoms, 432 k-points, 1,323-point k-mesh for the density of states, spin-polarised): 49 s on 16 vCPUs (AMD EPYC)."]}}